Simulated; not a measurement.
{"series": "Ions by the loss of OH from InFₙ(OH), in the gas", "what_changes": "the number of F ligands, n", "about": "These values are gathered from the members' own records, and the series may have further members that aren't given here. A pair of members is compared in the methods that have both. The methods disagree on it if two put it in opposite orders, each by more than any stated margin, and it's otherwise too close to tell if one is within that margin. Signs are counted likewise. A percentage is null where the mean size is within the margin. Agreement between methods doesn't show that they're right.", "quantities": [{"quantity": "the threshold at 0 K of dissociative attachment, with the electron on what is lost, in eV", "methods_and_checks": ["A threshold is the least energy that an electron has to bring for the parts at rest, with no barrier or resonance calculated, and a negative one means that the step gives out energy. Single points in PySCF, in a triple-zeta basis with diffuse functions (quadruple zeta for CCSD(T)), on ωB97X-D3(BJ) structures, with a shared spin–orbit shift and, unless the value is vertical, zero-point energy. A member may never have been made. Each ion has the lowest form that any start reached. Other isomers weren't searched for, and may lie lower. Thresholds of attachment aren't checked against measurements."], "members": [{"member": "e⁻ + In(OH) → In + OH⁻", "ωB97M-V": 2.29, "PBE0-D3(BJ)": 2.3, "r²SCAN-D4": 2.35, "B2GP-PLYP-D3(BJ)": 2.3, "CCSD(T)": 2.27}, {"member": "e⁻ + InF(OH) → InF + OH⁻", "ωB97M-V": -0.22, "PBE0-D3(BJ)": -0.09, "r²SCAN-D4": 0.02, "B2GP-PLYP-D3(BJ)": -0.31, "CCSD(T)": -0.31}, {"member": "e⁻ + InF2(OH) → InF2 + OH⁻", "ωB97M-V": 1.69, "PBE0-D3(BJ)": 1.66, "r²SCAN-D4": 1.63, "B2GP-PLYP-D3(BJ)": 1.64, "CCSD(T)": 1.72}], "agreement": {"margin": 0.05, "all methods": {"on_each_member's_sign": {"agree": 2, "disagree": 0, "too_close_to_tell": 1}, "on_each_pair's_order": {"agree": 3, "disagree": 0}}, "PBE0-D3(BJ) against ωB97M-V": {"on_each_member's_sign": {"agree": 3, "disagree": 0}, "on_each_pair's_order": {"agree": 3, "disagree": 0}, "mean_difference": 0.0367, "mean_absolute_difference_as_percent_of_the_mean_size": 4.0, "mean_absolute_difference_in_changes_between_members_as_percent_of_their_mean_size": 6.4}, "r²SCAN-D4 against ωB97M-V": {"on_each_member's_sign": {"agree": 2, "disagree": 0, "too_close_to_tell": 1}, "on_each_pair's_order": {"agree": 3, "disagree": 0}, "mean_difference": 0.08, "mean_absolute_difference_as_percent_of_the_mean_size": 8.6, "mean_absolute_difference_in_changes_between_members_as_percent_of_their_mean_size": 12.0}, "B2GP-PLYP-D3(BJ) against ωB97M-V": {"on_each_member's_sign": {"agree": 3, "disagree": 0}, "on_each_pair's_order": {"agree": 3, "disagree": 0}, "mean_difference": -0.0433, "mean_absolute_difference_as_percent_of_the_mean_size": 3.6, "mean_absolute_difference_in_changes_between_members_as_percent_of_their_mean_size": 4.0}, "CCSD(T) against ωB97M-V": {"on_each_member's_sign": {"agree": 3, "disagree": 0}, "on_each_pair's_order": {"agree": 3, "disagree": 0}, "mean_difference": -0.0267, "mean_absolute_difference_as_percent_of_the_mean_size": 3.3, "mean_absolute_difference_in_changes_between_members_as_percent_of_their_mean_size": 4.8}}}, {"quantity": "the threshold at 0 K of dissociative ionisation, in eV", "methods_and_checks": ["A threshold is the least energy that an electron has to bring for the parts at rest, with no barrier or resonance calculated, and a negative one means that the step gives out energy. Single points in PySCF, in a triple-zeta basis with diffuse functions (quadruple zeta for CCSD(T)), on ωB97X-D3(BJ) structures, with a shared spin–orbit shift and, unless the value is vertical, zero-point energy. A member may never have been made. Each ion has the lowest form that any start reached. Other isomers weren't searched for, and may lie lower. The check that follows covers only the members that are marked as within it. On 16 measured thresholds of dissociative ionisation (of halomethanes, three hydrides and three carbonyls), ωB97M-V is off by a mean of 0.25 eV (2.1%), which passes the limit of 3% that was set beforehand, as do its trends."], "members": [{"member": "e⁻ + In(OH) → In⁺ + OH + 2 e⁻", "ωB97M-V": 9.76, "PBE0-D3(BJ)": 9.7, "r²SCAN-D4": 9.88, "B2GP-PLYP-D3(BJ)": 9.77, "CCSD(T)": 9.8}, {"member": "e⁻ + InF(OH) → InF⁺ + OH + 2 e⁻", "ωB97M-V": 11.49, "PBE0-D3(BJ)": 11.4, "r²SCAN-D4": 11.51, "B2GP-PLYP-D3(BJ)": 11.49, "CCSD(T)": 11.54}, {"member": "e⁻ + InF2(OH) → InF2⁺ + OH + 2 e⁻", "ωB97M-V": 12.39, "PBE0-D3(BJ)": 12.28, "r²SCAN-D4": 12.33, "B2GP-PLYP-D3(BJ)": 12.43, "CCSD(T)": 12.5}], "agreement": {"margin": 0.05, "all methods": {"on_each_member's_sign": {"agree": 3, "disagree": 0}, "on_each_pair's_order": {"agree": 3, "disagree": 0}}, "PBE0-D3(BJ) against ωB97M-V": {"on_each_member's_sign": {"agree": 3, "disagree": 0}, "on_each_pair's_order": {"agree": 3, "disagree": 0}, "mean_difference": -0.0867, "mean_absolute_difference_as_percent_of_the_mean_size": 0.8, "mean_absolute_difference_in_changes_between_members_as_percent_of_their_mean_size": 1.9}, "r²SCAN-D4 against ωB97M-V": {"on_each_member's_sign": {"agree": 3, "disagree": 0}, "on_each_pair's_order": {"agree": 3, "disagree": 0}, "mean_difference": 0.0267, "mean_absolute_difference_as_percent_of_the_mean_size": 0.6, "mean_absolute_difference_in_changes_between_members_as_percent_of_their_mean_size": 6.8}, "B2GP-PLYP-D3(BJ) against ωB97M-V": {"on_each_member's_sign": {"agree": 3, "disagree": 0}, "on_each_pair's_order": {"agree": 3, "disagree": 0}, "mean_difference": 0.0167, "mean_absolute_difference_as_percent_of_the_mean_size": 0.1, "mean_absolute_difference_in_changes_between_members_as_percent_of_their_mean_size": 1.5}, "CCSD(T) against ωB97M-V": {"on_each_member's_sign": {"agree": 3, "disagree": 0}, "on_each_pair's_order": {"agree": 3, "disagree": 0}, "mean_difference": 0.0667, "mean_absolute_difference_as_percent_of_the_mean_size": 0.6, "mean_absolute_difference_in_changes_between_members_as_percent_of_their_mean_size": 2.7}}}, {"quantity": "the threshold at 0 K of dissociative attachment, with the electron on what remains, in eV", "methods_and_checks": ["A threshold is the least energy that an electron has to bring for the parts at rest, with no barrier or resonance calculated, and a negative one means that the step gives out energy. Single points in PySCF, in a triple-zeta basis with diffuse functions (quadruple zeta for CCSD(T)), on ωB97X-D3(BJ) structures, with a shared spin–orbit shift and, unless the value is vertical, zero-point energy. A member may never have been made. Each ion has the lowest form that any start reached. Other isomers weren't searched for, and may lie lower. Thresholds of attachment aren't checked against measurements."], "members": [{"member": "e⁻ + In(OH) → In⁻ + OH", "note": "One determinant may give only part of the spin–orbit lowering of the free In⁻, so thresholds that produce it may be too high.", "ωB97M-V": 3.76, "PBE0-D3(BJ)": 3.51, "r²SCAN-D4": 3.51, "B2GP-PLYP-D3(BJ)": 3.8, "CCSD(T)": 3.74}, {"member": "e⁻ + InF(OH) → InF⁻ + OH", "ωB97M-V": 1.3, "PBE0-D3(BJ)": 1.2, "r²SCAN-D4": 1.29, "B2GP-PLYP-D3(BJ)": 1.26, "CCSD(T)": 1.26}, {"member": "e⁻ + InF2(OH) → InF2⁻ + OH", "ωB97M-V": 0.23, "PBE0-D3(BJ)": 0.17, "r²SCAN-D4": 0.21, "B2GP-PLYP-D3(BJ)": 0.17, "CCSD(T)": 0.28}], "agreement": {"margin": 0.05, "all methods": {"on_each_member's_sign": {"agree": 3, "disagree": 0}, "on_each_pair's_order": {"agree": 3, "disagree": 0}}, "PBE0-D3(BJ) against ωB97M-V": {"on_each_member's_sign": {"agree": 3, "disagree": 0}, "on_each_pair's_order": {"agree": 3, "disagree": 0}, "mean_difference": -0.137, "mean_absolute_difference_as_percent_of_the_mean_size": 7.8, "mean_absolute_difference_in_changes_between_members_as_percent_of_their_mean_size": 5.4}, "r²SCAN-D4 against ωB97M-V": {"on_each_member's_sign": {"agree": 3, "disagree": 0}, "on_each_pair's_order": {"agree": 3, "disagree": 0}, "mean_difference": -0.0933, "mean_absolute_difference_as_percent_of_the_mean_size": 5.3, "mean_absolute_difference_in_changes_between_members_as_percent_of_their_mean_size": 6.8}, "B2GP-PLYP-D3(BJ) against ωB97M-V": {"on_each_member's_sign": {"agree": 3, "disagree": 0}, "on_each_pair's_order": {"agree": 3, "disagree": 0}, "mean_difference": -0.02, "mean_absolute_difference_as_percent_of_the_mean_size": 2.6, "mean_absolute_difference_in_changes_between_members_as_percent_of_their_mean_size": 2.8}, "CCSD(T) against ωB97M-V": {"on_each_member's_sign": {"agree": 3, "disagree": 0}, "on_each_pair's_order": {"agree": 3, "disagree": 0}, "mean_difference": -0.00333, "mean_absolute_difference_as_percent_of_the_mean_size": 2.1, "mean_absolute_difference_in_changes_between_members_as_percent_of_their_mean_size": 2.5}}}]}